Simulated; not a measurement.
{"formula": "Mg3PdAu2Ga3", "space_group": "P-62m", "property": "surface energy and work function", "of": {"face": "(1 1 -2 1)", "terminations": ["half a plane of Pd, with Ga at 0.12 Å beneath it as cut", "half a plane of Pd, with 2 Au at 1.23 Å beneath it as cut"]}, "method": {"name": "r²SCAN on a slab", "program": "dft", "known_error": "In our r²SCAN tests, work functions were 0.2 eV too low on average and up to 0.7 (37 faces of 16 crystals), and five elements' mean surface energies within 21% of measurement; compounds' are untested."}, "notes": ["The surface stress is rough: in our test on one face of a metal, it went from 0.8 to 1.9 N/m with the mesh and the thickness.", "The cut leaves half of one plane on each side, and a face that ends in a whole plane can have very different values.", "The slab's two sides differ, so its energy and stress are their means, and any pair of numbers is in the order of the terminations.", "The slab is bare and stoichiometric. A learned potential (PET-OMat) chose its cut and starting positions, from which r²SCAN relaxed it, with its middle held. A reconstruction may have been missed, and no other thickness was tried.", "The values leave out spin–orbit coupling."], "values": {"mean_surface_energy_J_per_m2": 0.99, "work_function_eV": [4.0, 4.0], "mean_tensile_surface_stress_averaged_over_directions_N_per_m": 1.2, "outer_atoms_move_out_from_slab_middle_A": [{"Pd": -0.31}, {"Pd": -0.33}]}, "structure": {"cell": {"a": 7.364, "c": 3.284}, "sites": [["Mg", "3f", 0.381, 0, 0], ["Pd", "1a", 0, 0, 0], ["Au", "2d", "1/3", "2/3", 0.5], ["Ga", "3g", 0.7251, 0, 0.5]], "relaxed_in": "r²SCAN", "starting_structure": "a calculated one from the Open Quantum Materials Database", "slab": {"atoms": 90, "thickness_A": 12.3, "surface_cell": {"a": 8.06, "b": 16.13, "gamma": 75.5}}}, "ground_state": {"method": "r²SCAN", "program": "dft", "energy_above_hull_meV_per_atom": 0, "magnetic_order": "none"}, "notes_on_the_results": {"notes": ["The cut breaks 14.3 Mg–Ga (3.00 to 3.02 Å), 9.5 Mg–Au (2.83 Å), 6.4 Pd–Ga (2.61 Å), 4.8 Ga–Ga (3.28 Å), 4.8 Mg–Mg (3.28 Å), 3.2 Au–Au (3.28 Å), 3.2 Au–Ga (2.70 Å) and 2.4 Mg–Pd (2.81 Å) bonds per nm², for the two new faces together.", "Another cut of this face gives 0.91 J/m², as the mean of its two sides."]}, "run_times": {"this_property": ["The learned potential PET-OMat, first guess at the structure, which DFT may not use (9 atoms): 13 s on 4 vCPUs (AMD EPYC).", "The learned potential PET-OMat, screening and relaxations of candidate slabs, 3 runs (at most 112 atoms): from 34 s (1 face) to 2.7 min (10 faces) on 16 vCPUs, summing to 4.8 min.", "r²SCAN relaxation in a fixed cell, 5 runs (cell with vacuum): from 16 s (18 atoms, 55 k-points, 6 steps) to 6.2 min (90 atoms, 15 k-points, 6 steps) on 16 vCPUs (AMD EPYC), summing to 10 min.", "r²SCAN single point, 7 runs: from 26 s (18 atoms, 136 k-points, cell with vacuum) to 5.4 min (90 atoms, 28 k-points, cell with vacuum) on 16 vCPUs, summing to 12 min.", "r²SCAN single point, 3 runs (9 atoms): from 90 s (1,323 k-points) to 1.9 min (1,496 k-points) on 4 vCPUs (Intel Xeon), summing to 5.2 min.", "Together these used 7.7 vCPU-hours.", "These runs were for 5 cuts of its faces together."]}}